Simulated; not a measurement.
{"formula": "CsNa3Sr4Cl12", "space_group": "Im-3", "property": "refractive index and optical absorption", "method": {"name": "r²SCAN+rVV10 by independent particles, moved to HSE06's gap, without excitons, local fields, phonons or spin–orbit coupling", "program": "dft", "known_error": "In our tests on 54 crystals with direct gaps over 1.2 eV, it missed the refractive index measured below the gap by 3% on average, while Abbe numbers were about a quarter too high, and absorption near the edge was often only half the measured."}, "notes": ["The onsets rest on HSE06's gap, which is too narrow in such halides, and leave out excitons, which lower a real edge and so take back part of that error. In our tests on five, that gap lay from 1.5 eV under the measured edge of absorption to 0.3 above it.", "The remaining notes are on the crystal's structure and ground state.", "The gap of a halide in r²SCAN+rVV10 is typically 25 to 35% too narrow, by our tests."], "structure": {"cell": {"a": 10.655}, "sites": [["Cs", "2a", 0, 0, 0], ["Na", "6b", 0, 0.5, 0.5], ["Sr", "8c", 0.25, 0.25, 0.25], ["Cl", "24g", 0, 0.1734, 0.3109]], "relaxed_in": "r²SCAN+rVV10", "starting_structure": "a calculated one from the Alexandria database"}, "values": {"refractive_index_at_long_wavelengths": 1.61, "electronic_permittivity": 2.58, "refractive_index_at_589_nm": 1.63, "abbe_number": 47, "onset_of_direct_absorption_at_1_per_μm_eV": 6.61, "onset_above_band_gap_eV": 0.06, "onset_of_direct_absorption_at_10_per_μm_eV": 7.33, "direct_absorption_at_589_nm_per_μm": 0, "efficiency_of_an_ideal_solar_cell_0.5_μm_thick_by_direct_absorption_percent": 0.0}, "ground_state": {"method": "r²SCAN+rVV10", "program": "dft", "energy_above_hull_meV_per_atom": 74, "magnetic_order": "none"}, "notes_on_the_results": {"notes": ["Every transition is moved up by 0.76 eV, which makes the least direct gap 6.59 eV, as in HSE06. The band gap in HSE06 is 6.55 eV, and without phonons nothing is absorbed between the two.", "The transition across r²SCAN+rVV10's least direct gap, at Γ, is allowed: its Kane energy 2|p|²/m is 6.13 eV, as a mean over polarisations. That is summed over the 3 transitions within about 0.03 eV of the lowest.", "Up to 14 eV, the mean ε₂, smoothed by 0.1 eV, has peaks of 4.7 at 9.0 eV and 3.0 at 12.2 eV."]}, "run_times": {"this_property": ["HSE06 single point with band energies (20 atoms, 2×2×2 k-mesh, bands at 1 k-point): 15 s on 16 vCPUs (Intel Xeon).", "r²SCAN+rVV10 single point with independent-particle optics (20 atoms, 3×3×3 k-mesh, 215 bands, k·p interpolation between the k-points): 2.4 min on 4 vCPUs (Intel Xeon).", "r²SCAN+rVV10 single point with independent-particle optics (20 atoms, 3×3×3 k-mesh, 1 k-point for the optics, 85 empty bands): 66 s on 4 vCPUs (Intel Xeon).", "Together these used 18 vCPU-minutes."]}}